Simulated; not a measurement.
{"formula": "Ni2CuSn", "space_group": "Fm-3m", "property": "surface energy and work function", "of": {"face": "(1 0 0)", "termination": "half a plane of Ni, with CuSn at 1.48 Å beneath it as cut"}, "method": {"name": "r²SCAN on a slab", "program": "dft", "known_error": "In our r²SCAN tests, work functions were 0.2 eV too low on average and up to 0.7 (37 faces of 16 crystals), and five elements' mean surface energies within 21% of measurement; compounds' are untested."}, "notes": ["The slab has no spin, so any moment that Ni would take up at the face is left out.", "The surface stress is rough: in our test on one face of a metal, it went from 0.8 to 1.9 N/m with the mesh and the thickness.", "The cut leaves half of one plane on each side, and a face that ends in a whole plane can have very different values.", "The cut breaks 22.9 Ni–Cu (2.56 Å), 22.9 Ni–Ni (2.96 Å), 22.9 Ni–Sn (2.56 Å) and 11.4 Cu–Sn (2.96 Å) bonds per nm², for the two new faces together.", "The slab is bare and stoichiometric. A learned potential (PET-OMat) chose its cut and starting positions, from which r²SCAN relaxed it. A reconstruction may have been missed, and no other thickness was tried.", "The values leave out spin–orbit coupling.", "The remaining notes are on the crystal's structure and ground state.", "A real form can lie above another if it is made at high pressure or temperature. DFT can also misrank two forms, as r²SCAN puts rutile above anatase, and hcp Co above bcc."], "values": {"surface_energy_J_per_m2": 1.82, "work_function_eV": 4.44, "tensile_surface_stress_averaged_over_directions_N_per_m": 0.2, "outer_atoms_move_out_from_slab_middle_A": {"Ni": -0.39}}, "structure": {"cell": {"a": 5.916}, "sites": [["Ni", "8c", 0.25, 0.25, 0.25], ["Cu", "4a", 0, 0, 0], ["Sn", "4b", 0.5, 0.5, 0.5]], "relaxed_in": "r²SCAN", "starting_structure": "a measured one from the Crystallography Open Database", "slab": {"atoms": 40, "thickness_A": 14.8, "surface_cell": {"a": 4.18, "b": 8.37, "gamma": 90.0}}}, "ground_state": {"method": "r²SCAN", "program": "dft", "energy_above_hull_meV_per_atom": 39, "magnetic_order": "none"}, "notes_on_the_results": {"notes": ["Another cut of this face gives 1.9 J/m², as the mean of its two sides.", "The remaining notes are on the crystal's structure and ground state.", "Another structure of this formula, one from Alexandria in space group Pmmn, lies 7 meV per atom below the crystal."]}, "run_times": {"this_property": ["The learned potential PET-OMat, first guess at the structure, which DFT may not use (4 atoms): 7 s on 4 vCPUs (AMD EPYC).", "The learned potential PET-OMat, screening and relaxations of candidate slabs, 3 runs (at most 112 atoms): from 41 s (1 face) to 2.0 min (7 faces) on 16 vCPUs (AMD EPYC), summing to 3.5 min.", "r²SCAN relaxation in a fixed cell, 5 runs (cell with vacuum): from 20 s (20 atoms, 81 k-points, 4 steps) to 61 s (40 atoms, 45 k-points, 5 steps) on 16 vCPUs (AMD EPYC), summing to 3.1 min.", "r²SCAN single point, 6 runs: from 20 s (20 atoms, 169 k-points, cell with vacuum) to 69 s (40 atoms, 91 k-points, cell with vacuum) on 16 vCPUs (AMD EPYC), summing to 4.2 min.", "r²SCAN single point, 4 runs: from 26 s (4 atoms, 3,211 k-points) to 1.8 min (8 atoms, 1,976 k-points) on 4 vCPUs (AMD EPYC), summing to 3.5 min.", "Together these used 3.1 vCPU-hours.", "These runs were for 5 cuts of its faces together."]}}